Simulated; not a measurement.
{"formula": "Be3Al2Si6O18", "space_group": "P6/mcc", "property": "relaxed structure and ground state", "method": {"name": "SCAN", "program": "VASP 6.6.1", "in_general": "The crystal is relaxed with density functional theory in VASP, a plane-wave PAW code, using SCAN, a meta-GGA functional, with spin. DFT starts from a learned potential's guess (PET-MAD or PET-OMat) where that lies near the starting structure, and from the starting structure too where the guess goes far. A few collinear magnetic orders are tried wherever a moment survives, and the relaxation keeps the starting symmetry unless such an order lowers it. All this is at 0 K, for perfectly ordered crystals, without zero-point energy, spin–orbit coupling, a Hubbard U or long-range dispersion forces. VASP gives the energies, forces and stresses, and our own optimiser moves the atoms and the cell, with the stress corrected for the finite cutoff."}, "values": {"volume_Å3_per_atom": 11.61, "density_g_per_cm3": 2.65, "formation_energy_eV_per_atom": -3.106, "band_gap_eV": 6.11, "least_direct_gap_eV": 6.19, "magnetic_order": "none"}, "structure": {"cell": {"a": 9.197, "c": 9.193}, "sites": [["Be", "6f", 0.5, 0, 0.25], ["Al", "4c", "1/3", "2/3", 0.25], ["Si", "12l", 0.1161, 0.3883, 0], ["O", "12l", 0.0736, 0.7632, 0], ["O", "24m", 0.1455, 0.4992, 0.1455]], "relaxed_in": "SCAN", "starting_structure": "a measured one from the Crystallography Open Database", "before_relaxation": {"space_group": "P6/mcc", "cell": {"a": 9.208, "c": 9.188}, "sites": [["Be", "6f", 0.5, 0, 0.25], ["Al", "4c", "1/3", "2/3", 0.25], ["Si", "12l", 0.1159, 0.3876, 0], ["O", "12l", 0.0734, 0.7631, 0], ["O", "24m", 0.1456, 0.4985, 0.1453]]}}, "measured": ["Measured at an unlisted temperature: a = 9.208 Å and c = 9.188 Å (Hazen et al., American Mineralogist 71, 977, 1986; COD 9001018). The relaxed volume is 0.2% smaller. In the measured cell, the relaxed fractional coordinates put every atom within 0.01 Å of its measured place."], "notes_on_the_results": {"notes": ["Relaxed Be₃Al₂Si₆O₁₈: space group P6/mcc, 58 atoms in the primitive cell, 11.61 Å³ per atom, 2.65 g/cm³", "Neighbours: Be has 4 O at 1.65 Å [BeO₄, with angles of 91, 109 and 132°]. Al has 6 O at 1.90 Å [AlO₆ octahedron, angles 76 to 97°]. Si has 4 O (1 at 1.59, 1 at 1.60 and 2 at 1.62 Å) [SiO₄ tetrahedron]. O1 has 2 Si at 1.59 and 1.60 Å (168° apart). O2 has 1 Si at 1.62 Å, 1 Be at 1.65 Å and 1 Al at 1.90 Å. The shortest Be–Al distance is 2.65 Å, Be–Si 2.93 Å, Si–Si 3.17 Å and Al–Si 3.27 Å.", "Formation energy: −3.106 eV per atom, from hcp Be (space group P6_3/mmc), fcc Al (space group Fm-3m), Si (space group Fd-3m) and O₂ molecules.", "Magnetism: no moments survive from a start with parallel spins.", "Band gap (SCAN): 6.11 eV, indirect, from K to Γ. The least direct gap is 6.19 eV, at Γ."]}, "run_times": {"this_calculation": ["The learned potential PET-MAD, first guess at the structure, which DFT may not use (58 atoms): 14 s on 4 vCPUs (Intel Xeon).", "VASP, SCAN single point (58 atoms, 2×2×2 k-mesh, spin-polarised, light settings): 20 min on 4 vCPUs (Intel Xeon).", "VASP, SCAN single point (58 atoms, 4×4×4 k-mesh): 8.2 min on 16 vCPUs (AMD EPYC).", "The learned potential PET-OMat, finite-difference Hessian to precondition DFT's relaxation (58 atoms): 9 s on 4 vCPUs (AMD EPYC).", "VASP, SCAN relaxation (58 atoms, 2×2×2 k-mesh, 3 steps): 7.2 min on 16 vCPUs (Intel Xeon).", "VASP, SCAN single point with band energies (58 atoms, 3×3×3 k-mesh, bands at 66 k-points): 50 min on 16 vCPUs (AMD EPYC).", "Together these used 19 vCPU-hours."]}}